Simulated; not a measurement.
{"formula": "Mn2TaAl", "space_group": "Fm-3m", "property": "magnetic ground state among collinear orders", "method": {"name": "r²SCAN", "program": "dft", "known_error": "On metals of V to Ni other than oxides and halides in our tests, it told rightly whether a magnet has a net moment or is an antiferromagnet in 82 of 96, made strong magnets' net moments 14% too large on average, and gave moments to 13 of 22 that have no magnetic order. Its competing phases and elements may have used one too. Put on one zero, their energies agreed within 0.13 meV per atom in nine of ten, but about one magnetic run in fifty ended in another state."}, "notes": ["The moments are spins alone, and a site's is that within a sphere whose radius is about 0.4 of its atom's shortest bond.", "The values with spin–orbit coupling rest on a further run, with no atom moved and the spins started along c. All the others leave it out.", "The polarisation is averaged over about 0.1 eV.", "Moments that are too large can reverse the polarisation's sign, as they do in iron.", "In our tests r²SCAN made most magnetic metals' net moments too large, a few by over half. A weak moment can be several times too large, and even a large one may not be real.", "The magnetic orders were compared without spin–orbit coupling, which is strong on Ta, and can change which is lowest."], "caution": "Some of these results are doubtful; see the notes after them.", "values": {"magnetic_order": "ferrimagnetic", "kind_of_order_is_decided_in_this_method": true, "net_moment_μB_per_formula_unit": 4.58, "magnetisation_T": 0.92, "site_moments_μB": {"Mn": 2.95, "Ta": -0.81, "Al": -0.08}, "spin_polarisation_at_fermi_level_percent": 9, "with_spin_orbit": {"sizes_of_spin_moments_μB": {"Mn": 2.94, "Ta": 0.8}, "net_spin_moment_μB_per_formula_unit": 4.57}, "without_it_on_the_same_k_points": {"sizes_of_spin_moments_μB": {"Mn": 2.94, "Ta": 0.81}, "net_spin_moment_μB_per_formula_unit": 4.56}, "list_of_orders": [{"order": "parallel spins on Mn with Ta opposed", "energy_meV_per_magnetic_atom": 0}, {"order": "spins opposed in 1/6 of the Mn–Mn pairs at 3.07 Å", "energy_meV_per_magnetic_atom": 80}, {"order": "spins opposed in 2/3 of the Mn–Mn pairs at 3.07 Å", "energy_meV_per_magnetic_atom": 112}, {"order": "spins opposed in half of the Mn–Mn pairs at 3.07 Å", "energy_meV_per_magnetic_atom": 130}, {"order": "spins opposed in all of the Mn–Mn pairs at 3.07 Å (1.3 μB on Mn)", "energy_meV_per_magnetic_atom": 471}]}, "structure": {"cell": {"a": 6.145}, "sites": [["Mn", "8c", 0.25, 0.25, 0.25], ["Ta", "4a", 0, 0, 0], ["Al", "4b", 0.5, 0.5, 0.5]], "relaxed_in": "r²SCAN", "starting_structure": "a calculated one from the Materials Project"}, "ground_state": {"method": "r²SCAN", "program": "dft", "energy_above_hull_meV_per_atom": 24}, "notes_on_the_results": {"notes": ["By their coarse meshes of k-points, the list's energies can be several meV off.", "This is the lowest state found from nine collinear starts. The list's distances and energies, per Mn, are from rougher runs with fewer k-points, on the structure relaxed from parallel spins. With the two compared states relaxed and with the full k-points, the best other state of short period whose large spins aren't parallel (spins opposed in 2/3 of the pairs at 3.07 Å) lies 105 meV per Mn higher. An order that turns over less often, as with two layers up and two down, or unevenly, as with one spin in four, lies closer to parallel spins, at +74 meV per Mn with the full k-points, but isn't counted as the best other state. The list leaves out further states, from +191 up."]}}